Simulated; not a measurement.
{"formula": "C10H14Cl4N4Zn", "space_group": "C2/c", "property": "effective masses", "method": {"name": "r²SCAN+rVV10 without spin–orbit coupling or phonons, as the bare bands' conductivity masses, averaged over each edge's carriers at 300 K", "program": "The DFT code and BoltzTraP2 26.3.1"}, "notes": ["A carrier's mass is the harmonic mean over directions.", "The distance to the next band is the least at one k-point, among the states within 0.1 eV of the edge.", "A density-of-states mass gives the effective density of states at 300 K, and can lie under the conductivity mass where a band isn't parabolic.", "Coordinates of k are in the reciprocal axes of the conventional cell.", "The remaining notes are on the crystal's structure and ground state.", "In a crystal of molecules, the gap in r²SCAN+rVV10 was typically 35 to 45% narrower than by G₀W₀ in our tests."], "structure": {"cell": {"a": 7.987, "b": 14.223, "c": 13.291, "beta": 95.98}, "sites": [["Zn", "4e", 0, 0.0411, 0.25], ["C", "8f", 0.0093, 0.2735, 0.475], ["C", "8f", 0.0125, 0.3299, 0.3915], ["C", "8f", 0.0785, 0.4147, 0.1171], ["C", "8f", 0.0854, 0.3012, 0.9463], ["C", "8f", 0.1672, 0.4404, 0.0393], ["N", "8f", 0.0997, 0.2495, 0.8644], ["N", "8f", 0.1682, 0.3847, 0.9567], ["H", "8f", 0.038, 0.187, 0.8569], ["H", "8f", 0.0781, 0.2079, 0.4822], ["H", "8f", 0.087, 0.3076, 0.3322], ["H", "8f", 0.0804, 0.4601, 0.1824], ["H", "8f", 0.1617, 0.2745, 0.807], ["H", "8f", 0.2342, 0.4084, 0.8999], ["H", "8f", 0.2399, 0.5044, 0.0377], ["Cl", "8f", 0.1021, 0.0511, 0.6312], ["Cl", "8f", 0.223, 0.1325, 0.3053]], "relaxed_in": "r²SCAN+rVV10", "starting_structure": "a measured one from the Crystallography Open Database"}, "values": {"electron_mass_mₑ": 6.4, "electron_masses_by_direction_mₑ": {"at 18° from a": 5.1, "along b": 6.0, "at 18° from the normal to the ab plane": 9.9}, "electron_density_of_states_mass_mₑ": 4.7, "effective_density_of_conduction_states_at_300_K_per_cm3": 2.6e+20, "conduction_bottom_at": "zone-boundary point k = (0, 1, 0)", "distance_to_the_next_conduction_band_eV": 0.0, "hole_mass_mₑ": 4.6, "hole_masses_by_direction_mₑ": {"at 16° from [101]": 3.6, "along b": 4.4, "at 12° from [10−1]": 7.1}, "hole_density_of_states_mass_mₑ": 3.7, "effective_density_of_valence_states_at_300_K_per_cm3": 1.8e+20, "valence_top_at": "Γ", "distance_to_the_next_valence_band_eV": 0.0}, "ground_state": {"method": "r²SCAN+rVV10", "program": "dft", "energy_above_hull_meV_per_atom": 166, "magnetic_order": "none"}, "notes_on_the_results": {"notes": ["The remaining notes are on the crystal's structure and ground state.", "Its volume ends 9% smaller than in the measured structure from which it began. The calculation leaves out thermal and zero-point expansion."], "on_the_method": {"known_error": "We have no test on crystals of molecules or on bands as narrow as its electrons' and holes', whose masses depend strongly on the functional, and whose real carriers often hop as small polarons."}}, "run_times": {"this_property": ["r²SCAN+rVV10 single point with band energies, 5 runs (66 atoms, 18 k-points): from 27 s (bands at 28 k-points) to 2.4 min (bands at 320 k-points) on 16 vCPUs (Intel Xeon), summing to 5.7 min.", "BoltzTraP2, band interpolation and Boltzmann transport (66 atoms, 8 bands, 216 irreducible k-points): 3 s on 4 vCPUs (AMD EPYC).", "Together these used 91 vCPU-minutes."]}}